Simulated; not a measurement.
{"series": "Permittivity and gap: rutile TiO₂ with 2 Al for Ti and 1 O vacancy in 8 formula units, in the lowest arrangement found, as a (001) film under biaxial strain", "what_changes": "the strain", "about": "These values are gathered from the members' own records, and the series may have further members that aren't given here. A pair of members is compared in the methods that have both. The methods disagree on it if two put it in opposite orders, each by more than any stated margin, and it's otherwise too close to tell if one is within that margin. Signs are counted likewise. A percentage is null where the mean size is within the margin. Agreement between methods doesn't show that they're right.", "quantities": [{"quantity": "1000 over the static permittivity normal to the film", "methods_and_checks": ["DFT in VASP at 0 K, in small ordered cells, from structures that the learned potential PET-MAD proposed. Each functional has its own relaxations. A ferroelectric cell's permittivity is that of one frozen domain. So a dopant or strain that makes it more polar can lower it here, and yet raise it at room temperature, by bringing the Curie point nearer. No such permittivity has a check against measurements. Of the checks against measurements that bear on such cells, r²SCAN+rVV10 passed 1 and missed 4, as the members' records say. It missed the check of changes with doping and alloying. A doped cell is one arrangement in one shape of cell, either of which can decide the sign of a change. Undoped rutile TiO₂ is much too soft here. Its permittivity in r²SCAN+rVV10 is about 270 along a and 440 along c, against a measured 90 and 167 at room temperature, and 115 and 251 at 4 K (Samara and Peercy). So it probably turns polar too readily with strain or dopants. In PBEsol even the stress-free crystal distorts, by its vibration at (½, ½, ¼), which the real one doesn't."], "members": [{"member": "−2%", "note": "As the cell repeats, its added Al atoms form endless sheets of sites under 4.7 Å apart. By formal charges, its ions' shifts give a polarisation in µC/cm² of 11 in r²SCAN+rVV10, 12.3 in PBEsol and 10.4 in the LDA.", "r²SCAN+rVV10": 15.9, "PBEsol": 13.9, "LDA": 15.9}, {"member": "−1%", "note": "As the cell repeats, its added Al atoms form endless sheets of sites under 4.7 Å apart. By formal charges, its ions' shifts give a polarisation in µC/cm² of 11.5 in r²SCAN+rVV10, 12.8 in PBEsol and 10.7 in the LDA.", "r²SCAN+rVV10": 15.5, "PBEsol": 13.5, "LDA": 15.5}, {"member": "0%", "note": "As the cell repeats, its added Al atoms form endless sheets of sites under 4.7 Å apart. By formal charges, its ions' shifts give a polarisation in µC/cm² of 12.4 in r²SCAN+rVV10, 13.7 in PBEsol and 11.5 in the LDA.", "r²SCAN+rVV10": 14.9, "PBEsol": 12.9, "LDA": 14.9}, {"member": "+1%", "note": "As the cell repeats, its added Al atoms form endless sheets of sites under 4.7 Å apart. By formal charges, its ions' shifts give a polarisation in µC/cm² of 13.5 in r²SCAN+rVV10, 14.7 in PBEsol and 12.5 in the LDA.", "r²SCAN+rVV10": 14.2, "PBEsol": 12.2, "LDA": 14.2}, {"member": "+2%", "note": "As the cell repeats, its added Al atoms form endless sheets of sites under 4.7 Å apart. By formal charges, its ions' shifts give a polarisation in µC/cm² of 14.8 in r²SCAN+rVV10, 16 in PBEsol and 13.7 in the LDA. Its own record lists a doubt.", "r²SCAN+rVV10": 13.5, "PBEsol": 11.5, "LDA": 13.5}], "agreement": {"margin": 0.4, "all methods": {"on_each_member's_sign": {"agree": 5, "disagree": 0}, "on_each_pair's_order": {"agree": 9, "disagree": 0, "too_close_to_tell": 1}}, "PBEsol against r²SCAN+rVV10": {"on_each_member's_sign": {"agree": 5, "disagree": 0}, "on_each_pair's_order": {"agree": 9, "disagree": 0, "too_close_to_tell": 1}, "mean_difference": -2.0, "mean_absolute_difference_as_percent_of_the_mean_size": 13.5, "mean_absolute_difference_in_changes_between_members_as_percent_of_their_mean_size": 0.0}, "LDA against r²SCAN+rVV10": {"on_each_member's_sign": {"agree": 5, "disagree": 0}, "on_each_pair's_order": {"agree": 9, "disagree": 0, "too_close_to_tell": 1}, "mean_difference": 0.0, "mean_absolute_difference_as_percent_of_the_mean_size": 0.0, "mean_absolute_difference_in_changes_between_members_as_percent_of_their_mean_size": 0.0}}}, {"quantity": "1000 over the mean static permittivity", "methods_and_checks": ["DFT in VASP at 0 K, in small ordered cells, from structures that the learned potential PET-MAD proposed. Each functional has its own relaxations. A ferroelectric cell's permittivity is that of one frozen domain. So a dopant or strain that makes it more polar can lower it here, and yet raise it at room temperature, by bringing the Curie point nearer. No such permittivity has a check against measurements. Of the checks against measurements that bear on such cells, r²SCAN+rVV10 passed 1 and missed 4, as the members' records say. It missed the check of changes with doping and alloying. A doped cell is one arrangement in one shape of cell, either of which can decide the sign of a change. Undoped rutile TiO₂ is much too soft here. Its permittivity in r²SCAN+rVV10 is about 270 along a and 440 along c, against a measured 90 and 167 at room temperature, and 115 and 251 at 4 K (Samara and Peercy). So it probably turns polar too readily with strain or dopants. In PBEsol even the stress-free crystal distorts, by its vibration at (½, ½, ¼), which the real one doesn't."], "members": [{"member": "−2%", "note": "As the cell repeats, its added Al atoms form endless sheets of sites under 4.7 Å apart. By formal charges, its ions' shifts give a polarisation in µC/cm² of 11 in r²SCAN+rVV10, 12.3 in PBEsol and 10.4 in the LDA.", "r²SCAN+rVV10": 23.5, "PBEsol": 22.2, "LDA": 22.7}, {"member": "−1%", "note": "As the cell repeats, its added Al atoms form endless sheets of sites under 4.7 Å apart. By formal charges, its ions' shifts give a polarisation in µC/cm² of 11.5 in r²SCAN+rVV10, 12.8 in PBEsol and 10.7 in the LDA.", "r²SCAN+rVV10": 23.7, "PBEsol": 22.2, "LDA": 22.9}, {"member": "0%", "note": "As the cell repeats, its added Al atoms form endless sheets of sites under 4.7 Å apart. By formal charges, its ions' shifts give a polarisation in µC/cm² of 12.4 in r²SCAN+rVV10, 13.7 in PBEsol and 11.5 in the LDA.", "r²SCAN+rVV10": 23.8, "PBEsol": 22.1, "LDA": 23.1}, {"member": "+1%", "note": "As the cell repeats, its added Al atoms form endless sheets of sites under 4.7 Å apart. By formal charges, its ions' shifts give a polarisation in µC/cm² of 13.5 in r²SCAN+rVV10, 14.7 in PBEsol and 12.5 in the LDA.", "r²SCAN+rVV10": 23.6, "PBEsol": 21.6, "LDA": 23.1}, {"member": "+2%", "note": "As the cell repeats, its added Al atoms form endless sheets of sites under 4.7 Å apart. By formal charges, its ions' shifts give a polarisation in µC/cm² of 14.8 in r²SCAN+rVV10, 16 in PBEsol and 13.7 in the LDA. Its own record lists a doubt.", "r²SCAN+rVV10": 22.9, "PBEsol": 20.7, "LDA": 22.7}], "agreement": {"margin": 0.4, "all methods": {"on_each_member's_sign": {"agree": 5, "disagree": 0}, "on_each_pair's_order": {"agree": 0, "disagree": 0, "too_close_to_tell": 10}}, "PBEsol against r²SCAN+rVV10": {"on_each_member's_sign": {"agree": 5, "disagree": 0}, "on_each_pair's_order": {"agree": 4, "disagree": 0, "too_close_to_tell": 6}, "mean_difference": -1.74, "mean_absolute_difference_as_percent_of_the_mean_size": 7.4, "mean_absolute_difference_in_changes_between_members_as_percent_of_their_mean_size": 115.0}, "LDA against r²SCAN+rVV10": {"on_each_member's_sign": {"agree": 5, "disagree": 0}, "on_each_pair's_order": {"agree": 0, "disagree": 0, "too_close_to_tell": 10}, "mean_difference": -0.6, "mean_absolute_difference_as_percent_of_the_mean_size": 2.6, "mean_absolute_difference_in_changes_between_members_as_percent_of_their_mean_size": 75.0}}}, {"quantity": "the permittivity between fields of ±1 MV/cm normal to the film", "methods_and_checks": ["DFT in VASP at 0 K, in small ordered cells, from structures that the learned potential PET-MAD proposed. Each functional has its own relaxations. Of the checks against measurements that bear on such cells, r²SCAN+rVV10 passed none and missed 1, as the members' records say. A doped cell is one arrangement in one shape of cell, either of which can decide the sign of a change."], "members": [{"member": "−2%", "note": "As the cell repeats, its added Al atoms form endless sheets of sites under 4.7 Å apart.", "r²SCAN+rVV10": 62.0, "PBEsol": 70.7, "LDA": 62.2}, {"member": "−1%", "note": "As the cell repeats, its added Al atoms form endless sheets of sites under 4.7 Å apart.", "r²SCAN+rVV10": 63.8, "PBEsol": 72.9, "LDA": 63.8}, {"member": "0%", "note": "As the cell repeats, its added Al atoms form endless sheets of sites under 4.7 Å apart.", "r²SCAN+rVV10": 66.1, "PBEsol": 75.8, "LDA": 66.1}, {"member": "+1%", "note": "As the cell repeats, its added Al atoms form endless sheets of sites under 4.7 Å apart.", "r²SCAN+rVV10": 68.9, "PBEsol": 80.1, "LDA": 69.1}, {"member": "+2%", "note": "As the cell repeats, its added Al atoms form endless sheets of sites under 4.7 Å apart. Its own record lists a doubt.", "r²SCAN+rVV10": 72.1, "PBEsol": 85.2, "LDA": 72.5}], "agreement": {"margin": 2.2, "all methods": {"on_each_member's_sign": {"agree": 5, "disagree": 0}, "on_each_pair's_order": {"agree": 9, "disagree": 0, "too_close_to_tell": 1}}, "PBEsol against r²SCAN+rVV10": {"on_each_member's_sign": {"agree": 5, "disagree": 0}, "on_each_pair's_order": {"agree": 9, "disagree": 0, "too_close_to_tell": 1}, "mean_difference": 10.4, "mean_absolute_difference_as_percent_of_the_mean_size": 15.6, "mean_absolute_difference_in_changes_between_members_as_percent_of_their_mean_size": 43.1}, "LDA against r²SCAN+rVV10": {"on_each_member's_sign": {"agree": 5, "disagree": 0}, "on_each_pair's_order": {"agree": 9, "disagree": 0, "too_close_to_tell": 1}, "mean_difference": 0.16, "mean_absolute_difference_as_percent_of_the_mean_size": 0.2, "mean_absolute_difference_in_changes_between_members_as_percent_of_their_mean_size": 4.0}}}, {"quantity": "the gap, in eV", "methods_and_checks": ["DFT in VASP at 0 K, in small ordered cells, from structures that the learned potential PET-MAD proposed. Each functional has its own relaxations, but for the hybrids and any G₀W₀, which are on the r²SCAN+rVV10 structures. Of the checks against measurements that bear on such cells, HSE06 passed 1 and missed none, as the members' records say. A doped cell is one arrangement in one shape of cell, either of which can decide the sign of a change."], "members": [{"member": "−2%", "note": "As the cell repeats, its added Al atoms form endless sheets of sites under 4.7 Å apart.", "r²SCAN+rVV10": 2.62, "PBEsol": 2.21, "LDA": 2.19, "HSE06": 3.88, "dielectric-dependent hybrid": 3.82}, {"member": "−1%", "note": "As the cell repeats, its added Al atoms form endless sheets of sites under 4.7 Å apart.", "r²SCAN+rVV10": 2.59, "PBEsol": 2.18, "LDA": 2.16, "HSE06": 3.83, "dielectric-dependent hybrid": 3.79}, {"member": "0%", "note": "As the cell repeats, its added Al atoms form endless sheets of sites under 4.7 Å apart.", "r²SCAN+rVV10": 2.57, "PBEsol": 2.17, "LDA": 2.14, "HSE06": 3.8, "dielectric-dependent hybrid": 3.78}, {"member": "+1%", "note": "As the cell repeats, its added Al atoms form endless sheets of sites under 4.7 Å apart.", "r²SCAN+rVV10": 2.56, "PBEsol": 2.17, "LDA": 2.13, "HSE06": 3.79, "dielectric-dependent hybrid": 3.79}, {"member": "+2%", "note": "As the cell repeats, its added Al atoms form endless sheets of sites under 4.7 Å apart. Its own record lists a doubt.", "r²SCAN+rVV10": 2.57, "PBEsol": 2.18, "LDA": 2.13, "HSE06": 3.79, "dielectric-dependent hybrid": 3.81}], "agreement": {"margin": 0.02, "all methods": {"on_each_member's_sign": {"agree": 5, "disagree": 0}, "on_each_pair's_order": {"agree": 3, "disagree": 0, "too_close_to_tell": 7}}, "PBEsol against r²SCAN+rVV10": {"on_each_member's_sign": {"agree": 5, "disagree": 0}, "on_each_pair's_order": {"agree": 4, "disagree": 0, "too_close_to_tell": 6}, "mean_difference": -0.4, "mean_absolute_difference_as_percent_of_the_mean_size": 15.5, "mean_absolute_difference_in_changes_between_members_as_percent_of_their_mean_size": 42.9}, "LDA against r²SCAN+rVV10": {"on_each_member's_sign": {"agree": 5, "disagree": 0}, "on_each_pair's_order": {"agree": 5, "disagree": 0, "too_close_to_tell": 5}, "mean_difference": -0.432, "mean_absolute_difference_as_percent_of_the_mean_size": 16.7, "mean_absolute_difference_in_changes_between_members_as_percent_of_their_mean_size": 14.3}, "HSE06 against r²SCAN+rVV10": {"on_each_member's_sign": {"agree": 5, "disagree": 0}, "on_each_pair's_order": {"agree": 5, "disagree": 0, "too_close_to_tell": 5}, "mean_difference": 1.24, "mean_absolute_difference_as_percent_of_the_mean_size": 47.9, "mean_absolute_difference_in_changes_between_members_as_percent_of_their_mean_size": 64.3}, "dielectric-dependent hybrid against r²SCAN+rVV10": {"on_each_member's_sign": {"agree": 5, "disagree": 0}, "on_each_pair's_order": {"agree": 3, "disagree": 0, "too_close_to_tell": 7}, "mean_difference": 1.22, "mean_absolute_difference_as_percent_of_the_mean_size": 47.1, "mean_absolute_difference_in_changes_between_members_as_percent_of_their_mean_size": 78.6}}}]}